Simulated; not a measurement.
{"formula": "MnAgZn2", "space_group": "Fm-3m", "property": "magnetocrystalline anisotropy and orbital moments", "method": {"name": "r²SCAN with spin–orbit coupling, by second variation with a local stand-in for r²SCAN's exchange–correlation kernel in the spins' response", "program": "dft", "known_error": "We haven't tested its orbital moments against measurements."}, "notes": ["Orbital moments are means over a site's atoms, within atomic spheres, in second variation, and positive where parallel to the atom's spin.", "The finest k-mesh has 729 points, with 46 empty bands and a smearing of 0.1 eV.", "The remaining notes are on the crystal's structure and ground state.", "r²SCAN can give a metal moments that are too large, or that the real one lacks, and can choose the wrong order."], "values": {"anisotropy_constant_MJ_per_m3": null, "spin_magnetisation_T": 0.77, "orbital_moments_μB": {"spins along a": {"Mn": 0.004}}}, "structure": {"cell": {"a": 6.204}, "sites": [["Mn", "4a", 0, 0, 0], ["Ag", "4b", 0.5, 0.5, 0.5], ["Zn", "8c", 0.25, 0.25, 0.25]], "relaxed_in": "r²SCAN", "starting_structure": "a calculated one from the Open Quantum Materials Database"}, "ground_state": {"method": "r²SCAN", "program": "dft", "energy_above_hull_meV_per_atom": 47, "magnetic_order": "ferromagnetic"}, "notes_on_the_results": {"notes": ["Spin–orbit coupling is added to the collinear state by second variation. In r²SCAN the spin moments within atomic spheres are Mn 3.96, Zn −0.04 μB.", "The crystal and its order are cubic, so to second order in the coupling no direction is favoured. The fourth-order constant that is left isn't calculated. In a metal it is usually some hundredths of a MJ/m³, but can be much more where an atom has a large orbital moment."]}, "run_times": {"this_property": ["r²SCAN single point with force-theorem magnetic anisotropy (4 atoms, 9×9×9 k-mesh, spin-polarised): 32 s on 4 vCPUs (Intel Xeon)."]}}